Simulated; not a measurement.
{"formula": "Ti2Co2RhIrSi2", "space_group": "P-4m2", "property": "electric field gradients and quadrupole couplings", "method": {"name": "r²SCAN", "program": "dft", "known_error": "These runs use the DFT code's usual PAW data, as the ground state did."}, "notes": ["The gradients are for atoms at rest. Vzz is the tensor's principal value of largest size. A coupling is the size of eQVzz/h, for the isotope's tabulated quadrupole moment Q (Stone, IAEA, INDC(NDS)-0833, 2021). A site's number counts its element's sites in the structure's order.", "Spin–orbit coupling is left out, which can move the gradients at and beside Ir. In our tests it moved some heavy elements' by next to nothing, and Bi's in Bi₂Se₃ by over half.", "The gradients are those of the magnetic state, whose order, uneven filling of the orbitals or slight distortion can give a site a gradient or an asymmetry that the structure's symmetry forbids. Where it makes a site's atoms differ, the largest is given. An NQR line leaves out the hyperfine field of that order, which would split it.", "The remaining notes are on the crystal's structure and ground state.", "r²SCAN puts the magnetic metals Cr, Fe and Co too low in energy beside many of their compounds, so one that has been made can seem unstable, most of all where that element is among its competing phases.", "The ground state's two gaps alone don't show whether spin–orbit coupling has inverted the bands.", "r²SCAN can give a metal moments that are too large, or that the real one lacks, and can choose the wrong order."], "caution": "Some of these results are doubtful; see the notes after them.", "values": {"sites": {"Ti": {"Vzz_1e21_V_per_m2": 0.85, "asymmetry": 0.96, "isotope": "49Ti", "quadrupole_coupling_size_MHz": 5.05, "highest_NQR_line_MHz": 0.976}, "Co1": {"Vzz_1e21_V_per_m2": 0.08, "asymmetry": 0.0, "isotope": "59Co", "quadrupole_coupling_size_MHz": 0.8, "highest_NQR_line_MHz": 0.171}, "Co2": {"Vzz_1e21_V_per_m2": -0.1, "asymmetry": 0.0, "isotope": "59Co", "quadrupole_coupling_size_MHz": 1.02, "highest_NQR_line_MHz": 0.219}, "Rh": {"Vzz_1e21_V_per_m2": 0.09, "asymmetry": 0.0}, "Ir": {"Vzz_1e21_V_per_m2": -0.16, "asymmetry": 0.0, "Vzz_axis": "along c", "isotope": "191Ir", "quadrupole_coupling_size_MHz": 3.09, "highest_NQR_line_MHz": 1.54}, "Si": {"Vzz_1e21_V_per_m2": 0.24, "asymmetry": 0.92}}}, "structure": {"cell": {"a": 4.186, "c": 5.919}, "sites": [["Ti", "2g", 0, 0.5, 0.2482], ["Co", "1a", 0, 0, 0], ["Co", "1c", 0.5, 0.5, 0.5], ["Rh", "1b", 0.5, 0.5, 0], ["Ir", "1d", 0, 0, 0.5], ["Si", "2g", 0, 0.5, 0.7509]], "relaxed_in": "r²SCAN", "starting_structure": "a calculated one from the Open Quantum Materials Database"}, "ground_state": {"method": "r²SCAN", "program": "dft", "energy_above_hull_meV_per_atom": 44, "magnetic_order": "ferromagnetic"}, "notes_on_the_results": {"notes": ["By Löwdin's projections in the DFT code, Ir's d orbitals hold 8.06 electrons, and dxy + dx²−y² − (dxz + dyz)/2 − dz² is 0.00, with z along the axis of Vzz. These counts move charge from anions to cations, so they compare only between sites with like neighbours, and to about 0.03 electron. A positive imbalance makes Vzz more positive, but uneven p orbitals, which aren't counted, often outweigh it.", "The gradient at Ir is less sure than the known error says.", "At Ti, Co1, Co2, Rh and Si, a coarser mesh of k-points may change the gradient by up to a quarter, or by 0.04 × 10²¹ V/m² where it is small.", "Where the asymmetry is near 1, Vzz's sign and axis say little."]}, "run_times": {"this_property": ["r²SCAN single point with electric field gradients (8 atoms, 3,872 k-points, spin-polarised): 2.5 min on 16 vCPUs (Intel Xeon).", "r²SCAN single point with electric field gradients on a coarser k-mesh as a check (8 atoms, 1,792 k-points, spin-polarised): 3.7 min on 4 vCPUs (Intel Xeon).", "r²SCAN single point (8 atoms, 864 k-points, spin-polarised): 2.6 min on 4 vCPUs (Intel Xeon).", "Together these used 65 vCPU-minutes."]}}